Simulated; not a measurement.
{"formula": "CdTiO3", "space_group": "R-3", "property": "effective masses", "method": {"name": "r²SCAN without spin–orbit coupling or phonons, as the bare bands' conductivity masses, averaged over each edge's carriers at 300 K", "program": "The DFT code and BoltzTraP2 26.3.1", "known_error": "In our tests against HSE06 with spin–orbit coupling, r²SCAN's mean masses were 8% off for the electrons of 12 semiconductors and 13% off for the holes of nine, which were mostly too light."}, "notes": ["A carrier's mass is the harmonic mean over directions.", "The distance to the next band is the least at one k-point, among the states within 0.1 eV of the edge.", "Coordinates of k are in the reciprocal axes of the conventional cell.", "The remaining notes are on the crystal's structure and ground state.", "In a wide-gap oxide of Ti, V, Nb, Ta, Mo or W, the gap in r²SCAN is typically 0 to 15% below the measured edge of absorption, by our tests."], "structure": {"cell": {"a": 5.247, "c": 14.866}, "sites": [["Cd", "6c", 0, 0, 0.1368], ["Ti", "6c", 0, 0, 0.3505], ["O", "18f", 0.0112, 0.3896, 0.9259]], "relaxed_in": "r²SCAN", "starting_structure": "a calculated one from the Materials Project"}, "values": {"electron_mass_mₑ": 2.3, "electron_masses_by_direction_mₑ": {"in the ab plane": 3.8, "along c": 1.3}, "electron_density_of_states_mass_mₑ": 8.3, "effective_density_of_conduction_states_at_300_K_per_cm3": 6e+20, "conduction_bottom_at": "near k = (0, 0.29, 0.14)", "distance_to_the_next_conduction_band_eV": 0.41, "hole_mass_mₑ": 2.0, "hole_masses_by_direction_mₑ": {"in the ab plane": 1.9, "along c": 2.5}, "hole_density_of_states_mass_mₑ": 9.6, "effective_density_of_valence_states_at_300_K_per_cm3": 7.4e+20, "valence_top_at": "near k = (0.51, −0.48, 0.44)", "distance_to_the_next_valence_band_eV": 0.0}, "ground_state": {"method": "r²SCAN", "program": "dft", "energy_above_hull_meV_per_atom": 0, "magnetic_order": "none"}, "run_times": {"this_property": ["r²SCAN single point with band energies, 2 runs (10 atoms, 98 k-points): 14 s (bands at 2 k-points) and 24 s (bands at 78 k-points) on 4 vCPUs (Intel Xeon).", "r²SCAN single point with band energies, 4 runs (10 atoms, 98 k-points): from 8 s (bands at 279 k-points) to 8 s (bands at 320 k-points) on 16 vCPUs (AMD EPYC), summing to 32 s.", "BoltzTraP2, band interpolation and Boltzmann transport (10 atoms, 8 bands, 578 irreducible k-points): 10 s on 4 vCPUs (Intel Xeon).", "Together these used 12 vCPU-minutes."]}}